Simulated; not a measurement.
{"formula": "Cs2HgSe2", "space_group": "Pbam", "property": "relaxed structure and ground state", "method": {"name": "BLYP", "program": "dft", "in_general": "The crystal is relaxed with density functional theory in a plane-wave PAW code, using BLYP, a GGA functional, with spin. DFT starts from a learned potential's guess (PET-MAD or PET-OMat) where that lies near the starting structure, and from the starting structure too where the guess goes far. A few collinear magnetic orders are tried wherever a moment survives, and the relaxation keeps the starting symmetry unless such an order lowers it. All this is at 0 K, for perfectly ordered crystals, without zero-point energy, spin–orbit coupling, a Hubbard U or long-range dispersion forces."}, "structure": {"cell": {"a": 8.798, "b": 10.881, "c": 5.03}, "sites": [["Cs", "4g", 0.1197, 0.3343, 0], ["Hg", "2b", 0, 0, 0.5], ["Se", "4h", 0.2398, 0.5922, 0.5]], "relaxed_in": "BLYP", "starting_structure": "a measured one from the Crystallography Open Database", "before_relaxation": {"space_group": "Pbam", "cell": {"a": 8.185, "b": 10.33, "c": 4.711}, "sites": [["Cs", "4g", 0.1078, 0.3331, 0], ["Hg", "2b", 0, 0, 0.5], ["Se", "4h", 0.2302, 0.5944, 0.5]]}}, "values": {"volume_Å3_per_atom": 48.16, "density_g_per_cm3": 4.31, "formation_energy_eV_per_atom": -0.895, "band_gap_eV": 1.64, "least_direct_gap_eV": 1.64, "magnetic_order": "none"}, "measured": ["Measured at 100 K: a = 8.185 Å, b = 10.330 Å and c = 4.711 Å (Donsbach and Dehnen, Inorganic Chemistry Frontiers, 2016; COD 4349600). The relaxed volume is 20.9% larger. In the measured cell, the relaxed fractional coordinates put every atom within 0.10 Å of its measured place."], "notes_on_the_results": {"notes": ["Relaxed Cs₂HgSe₂: space group Pbam, 10 atoms in the primitive cell, 48.16 Å³ per atom, 4.31 g/cm³", "Neighbours: Cs has 6 Se (2 at 3.85, 2 at 3.91 and 2 at 4.12 Å) [CsSe₆ trigonal prism]. Hg has 2 Se at 2.50 Å (180° apart). Se has 1 Hg at 2.50 Å and 6 Cs (2 at 3.85, 2 at 3.91 and 2 at 4.12 Å).", "Formation energy: −0.895 eV per atom, from bcc Cs (space group Im-3m), solid Hg (space group R-3m) and trigonal Se (space group P3_121).", "Magnetism: no moments survive from a start with parallel spins.", "Band gap (BLYP): 1.64 eV, direct, at Γ."]}, "run_times": {"this_calculation": ["BLYP single point (10 atoms, 45 k-points, spin-polarised): 10 s on 4 vCPUs (AMD EPYC).", "BLYP relaxation (10 atoms, 45 k-points, 7 steps): 18 s on 4 vCPUs (AMD EPYC).", "BLYP relaxation (10 atoms, 90 k-points, 2 steps): 11 s on 16 vCPUs (Intel Xeon).", "BLYP single point with band energies, 2 runs (10 atoms, 24 k-points): 7 s (bands at 4 k-points) and 19 s (bands at 58 k-points) on 4 vCPUs (AMD EPYC).", "Together these used 6.5 vCPU-minutes."]}}